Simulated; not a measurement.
{"formula": "TlCdPuCl6", "space_group": "P-31c", "property": "refractive index and optical absorption", "method": {"name": "r²SCAN+rVV10 by independent particles, moved to HSE06's gap, without excitons, local fields, phonons or spin–orbit coupling", "program": "dft", "known_error": "We have no test on magnets, and in our tests on 54 other crystals with direct gaps over 1.2 eV, it missed the refractive index measured below the gap by 3% on average."}, "notes": ["Spin–orbit coupling, which is left out, splits a partly filled f shell, and may change the gap and this spectrum markedly.", "The onsets share the error of HSE06's gap. We have no test on such magnets, and in our tests on four magnetic dioxides of actinides HSE06 missed the measured gap by 0.3 eV on average.", "The remaining notes are on the crystal's structure and ground state.", "A partly filled 5f shell has several states in r²SCAN, and a calculation can end in one that is up to 0.1 eV per atom above the lowest, with another gap and another ranking of the magnetic orders.", "r²SCAN puts the filled 5f levels of plutonium too high and the empty ones too low, so the real gap may be much wider than r²SCAN's, as it was by 1.5 to 2 eV in our tests of three dioxides.", "With spin–orbit coupling a gap in r²SCAN+rVV10 is usually too narrow, so it needn't be nearer the real one than the gap without.", "r²SCAN+rVV10 can choose the wrong magnetic order, or give one to a crystal that really has none."], "caution": "Some of these results are doubtful; see the notes after them.", "values": {"refractive_index_at_long_wavelengths": 1.73, "electronic_permittivity": 2.99, "refractive_index_at_589_nm": 1.75, "refractive_index_at_589_nm_by_polarisation": {"across c": 1.76, "along c": 1.74}, "birefringence_at_long_wavelengths": 0.024, "birefringence_at_589_nm": 0.026, "abbe_number": 44, "onset_of_direct_absorption_at_1_per_μm_eV": 3.98, "onset_above_band_gap_eV": 0.37, "onset_of_direct_absorption_at_10_per_μm_eV": 5.67, "direct_absorption_at_589_nm_per_μm": 0, "efficiency_of_an_ideal_solar_cell_0.5_μm_thick_by_direct_absorption_percent": 0.1}, "structure": {"cell": {"a": 7.004, "c": 13.148}, "sites": [["Tl", "2b", 0, 0, 0], ["Cd", "2c", "1/3", "2/3", 0.25], ["Pu", "2d", "2/3", "1/3", 0.25], ["Cl", "12i", 0.0104, 0.3778, 0.1344]], "relaxed_in": "r²SCAN+rVV10", "starting_structure": "a calculated one from the Alexandria database"}, "ground_state": {"method": "r²SCAN+rVV10", "program": "dft", "energy_above_hull_meV_per_atom": 68, "magnetic_order": "ferromagnetic", "kind_of_order_is_decided_in_this_method": false}, "notes_on_the_results": {"notes": ["Every transition is moved up by 2.51 eV, which makes the least direct gap 3.63 eV, as in HSE06. That is also its band gap, to within 0.02 eV.", "The transition across r²SCAN+rVV10's least direct gap, at M, is forbidden or nearly so: its Kane energy 2|p|²/m is under 0.01 eV. No transition at that point up to 3.0 eV higher has a mean Kane energy of 1 eV.", "Direct absorption that is under 1 per μm, but can still matter in a thick piece, begins at the least direct gap of 3.63 eV.", "Some polarisation reaches 1 per μm at 3.94 eV, but from 4.38 to 5.29 eV none does, and only at 5.33 eV do they all. By axis, it is first reached at 3.95 eV across c and 5.32 eV along c. In between, the strongest absorption falls back to 0.00 per μm, at 4.18 eV.", "Up to 11 eV, the mean ε₂, smoothed by 0.1 eV, has peaks of 0.42 at 5.7 eV, 1.2 at 6.3 eV, 1.2 at 7.1 eV and 5.0 at 9.6 eV.", "The shift exceeds the gap that it corrects, so the strength of the absorption near the edge is uncertain. Where that absorption is strong, the index is uncertain too, even at long wavelengths. In a magnet one shift for all transitions is crude, and those within an ion's own shell, which colour many such crystals, are missing. Its magnetic order, with its orbitals, has less symmetry than the given structure, and so adds to any difference between polarisations. Domains, or warmth, would average that part out. With Tl and Pu, spin–orbit coupling could lower the edge by anything from almost nothing to about 1.2 eV, and no value from this spectrum is corrected for that. If p, d or f levels of Tl and Pu form a band edge, spin–orbit coupling mixes them, which can brighten a weak or forbidden transition, though not one that parity forbids, and can shrink the spread between polarisations. r²SCAN+rVV10 misplaces the f levels of Pu, so the transitions from or to them are unreliable.", "The order of its spins splits polarisations that the given structure makes alike, so the spread of the onsets is unsure, and the birefringence may owe something to that order.", "A weaker band lies below the main absorption, and the onset at 1 per μm may be either's.", "The remaining notes are on the crystal's structure and ground state.", "The ground state's moments on plutonium are the spins alone, without the orbital moments that spin–orbit coupling brings. The real moments on plutonium, and their order, may be quite different, or they may vanish.", "The magnetic order is undecided, since the lowest states are too close to rank with confidence. The spins lie 7.0 Å or more apart and hardly couple, so they would be paramagnetic at all but the lowest temperatures.", "A distortion to a lower symmetry strains the crystal by up to 0.4% and shifts atoms by up to 0.03 Å, which is averaged out in the structure that is given."]}, "run_times": {"this_property": ["HSE06 single point with band energies (18 atoms, 18 k-points, bands at 5 k-points, spin-polarised): 17 min on 16 vCPUs (Intel Xeon).", "HSE06 single point with band energies (18 atoms, 18 k-points, bands at 5 k-points, spin-polarised): 6.8 min on 32 vCPUs (Intel Xeon).", "PBEsol+U single point, 2 runs (18 atoms, 4 k-points, spin-polarised): 33 to 46 s each on 4 vCPUs (Intel Xeon).", "PBEsol+U search for the lowest filling of the orbitals (18 atoms, 4 k-points, spin-polarised, light settings): 2.8 min on 4 vCPUs (Intel Xeon).", "r²SCAN+rVV10 single point with independent-particle optics, 2 runs (18 atoms, 75 k-points, spin-polarised): 2.6 min (1 k-point for the optics, 53 empty bands) and 22 min (121 empty bands, k·p interpolation between the k-points) on 16 vCPUs (Intel Xeon).", "Together these used 15 vCPU-hours."]}}